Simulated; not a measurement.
{"material": "amorphous Si₇₅Al₁₆Ge₉ oxide", "family": "silicate glasses and oxynitrides", "design": {"base": "Si", "second": "Ge", "second_percent": 9, "third": "Al", "third_percent": 16, "fourth": null, "fourth_percent": 0, "nitrogen": 0}, "nominal_atomic_percent": {"Al": 5.48, "Ge": 3.08, "O": 65.75, "Si": 25.68}, "method": "One cell of this glass, which learned potentials quenched from the melt and DFT then relaxed. One cell's values scatter about the glass's. Springs kept the hot anions from pairing. So fast a quench leaves more disorder than a real glass has, and the composition may really crystallise or unmix. VASP then calculated the cells in r²SCAN+rVV10 at one k-point, without spin. A cell counts as relaxed if no force is over 0.15 eV/Å. A learned potential proposes how the ions follow a strain or a field, and directions in which it slides are pinned. That can leave one cell's modulus a fifth too high. The moduli are Voigt's averages, an upper bound. Neighbours are counted within 1.32 times the cation's usual distance to its three nearest anions, and their means are over the cations. The mean bond length averages each kind of bond's median. The formation energy is from the elements' crystals and molecules, whose runs had their own cutoff and k-meshes, with no correction. The electrons' responses are plain r²SCAN's. The spectrum is of independent electrons on a finer mesh, with the empty bands raised by HSE06's shift. Tauc's line is fitted where α is 30,000 to 200,000 per cm, and no gap is given where it ends well below the cells' lowest transitions. The index is at 633 nm, from ε∞ in a finite field, with that spectrum's dispersion.", "check_against_measurements": {"summary": "Against measurements on dense films and bulk glasses of oxides and oxynitrides, this method's mean error, and its root-mean-square error in a change, were: density 1% low and 5% (45 cases); Young's modulus 18% low and 21% (29 cases); index 1% high and 3% (34 cases); dielectric constant κ 3% low and 37% (76 cases); Tauc gap 13% low and 23% (31 cases, and 1 with no value). Over amorphous materials of all sorts, they were 1% high and 2% for 50 bond lengths, and 1% high and 13% for 53 coordination numbers. No formation energy or thermal conductivity was compared.", "properties": {"density": {"bar": "met", "least_change_taken_as_resolved": "12%"}, "Young's modulus": {"bar": "missed, with an error in a change of 21% (23% among films), against a bar of 11% and 64% for predicting no change", "least_change_taken_as_resolved": "26%"}, "refractive index": {"bar": "missed, with an error in a change of 4.1% among films, against a bar of 3.5% and 19% for predicting no change", "least_change_taken_as_resolved": "7%"}, "dielectric constant κ": {"bar": "missed, with an error in a change of 37% (45% among films), against a bar of 15% and 90% for predicting no change", "least_change_taken_as_resolved": "57%"}, "Tauc gap": {"bar": "missed, with an error in a change of 23%, against a bar of 9% and 39% for predicting no change", "least_change_taken_as_resolved": "26%"}, "mean bond length": {"bar": "missed, with an error in a change of 2.7% among films, against a bar of 2% and 22% for predicting no change", "least_change_taken_as_resolved": "4%"}, "mean coordination number": {"bar": "missed, with an error in a change of 13% (15% among films), against a bar of 10% and 69% for predicting no change", "least_change_taken_as_resolved": "17%"}}}, "atoms_in_the_cell": {"Al": 6, "Ge": 3, "O": 67, "Si": 26}, "density_g_per_cm3": 2.502, "youngs_modulus_gpa": 70.821, "mean_coordination": 4.0, "mean_bond_length_angstrom": 1.65, "formation_energy_ev_per_atom": -2.874, "bulk_modulus_gpa": 43.981, "shear_modulus_gpa": 28.751, "failures": [], "structure_from_the_learned_potential": {"cubic_cell_side_angstrom": 11.31, "positions_angstrom": {"Al": [[9.002, 3.048, 4.119], [10.078, 6.402, 8.121], [9.55, 3.406, 9.524], [3.146, 9.64, 9.912], [9.714, 5.378, 3.039], [2.503, 4.419, 10.328]], "Ge": [[1.9, 1.317, 6.153], [0.607, 5.381, 1.09], [5.313, 4.138, 2.456]], "O": [[10.509, 4.105, 4.191], [2.13, 4.359, 8.608], [10.131, 10.637, 5.871], [10.402, 5.991, 1.62], [3.765, 4.841, 2.288], [7.837, 3.548, 5.257], [0.33, 8.85, 6.913], [2.449, 2.139, 2.283], [2.967, 9.094, 4.152], [1.536, 10.618, 2.616], [8.693, 9.233, 1.7], [5.865, 1.52, 5.313], [6.534, 10.449, 4.707], [6.67, 10.838, 1.299], [9.186, 9.441, 10.434], [3.67, 2.636, 4.514], [0.665, 6.581, 7.948], [10.554, 4.708, 8.62], [0.504, 3.622, 1.467], [1.021, 2.32, 5.041], [6.44, 4.528, 1.036], [6.513, 8.316, 0.5], [3.851, 0.23, 3.427], [4.501, 8.561, 10.133], [7.743, 8.288, 5.36], [0.773, 0.975, 0.743], [7.512, 2.11, 1.361], [6.175, 6.335, 10.253], [9.203, 7.048, 9.409], [5.312, 3.897, 6.191], [6.994, 8.571, 9.234], [3.675, 1.627, 6.816], [5.099, 2.411, 2.375], [11.151, 9.851, 0.835], [7.001, 5.921, 6.012], [8.651, 3.968, 2.539], [2.686, 7.714, 6.452], [2.086, 8.702, 8.879], [6.132, 3.614, 10.022], [5.118, 8.249, 5.324], [1.305, 1.412, 7.753], [9.09, 0.244, 0.553], [6.073, 4.817, 3.823], [10.74, 2.147, 9.48], [2.342, 2.851, 11.027], [6.431, 8.632, 2.998], [8.88, 3.897, 11.11], [7.904, 0.483, 6.536], [3.471, 6.577, 4.219], [9.501, 6.572, 6.543], [10.85, 10.954, 8.405], [1.196, 5.506, 10.807], [5.6, 1.754, 8.362], [6.979, 1.072, 10.4], [8.14, 2.8, 8.682], [8.78, 6.34, 4.044], [4.061, 4.977, 10.859], [5.397, 10.901, 7.011], [2.357, 10.201, 0.058], [10.174, 1.716, 6.911], [1.77, 4.651, 4.101], [1.7, 6.321, 2.144], [3.665, 11.121, 9.012], [9.326, 1.401, 4.405], [9.148, 9.103, 7.83], [2.035, 11.143, 5.3], [0.63, 4.466, 6.436]], "Si": [[5.95, 7.976, 10.335], [1.197, 10.729, 1.009], [6.467, 0.15, 5.923], [10.444, 9.866, 7.262], [4.686, 2.489, 5.755], [1.548, 8.023, 7.579], [5.618, 4.93, 10.741], [4.568, 0.567, 8.001], [0.804, 4.893, 7.971], [7.54, 0.692, 0.564], [6.782, 2.299, 9.341], [7.063, 9.268, 1.652], [2.678, 5.635, 3.203], [8.313, 6.783, 5.509], [8.606, 8.535, 9.255], [11.046, 1.24, 8.22], [0.66, 3.895, 4.943], [7.992, 3.609, 1.072], [3.555, 7.929, 5.09], [3.762, 1.806, 3.084], [6.589, 4.529, 5.354], [9.364, 0.758, 5.87], [1.495, 2.401, 0.979], [2.565, 10.602, 3.829], [9.591, 9.999, 0.569], [6.443, 8.849, 4.598]]}}, "structure_relaxed_by_dft": {"cubic_cell_side_angstrom": 11.313, "positions_angstrom": {"Al": [[9.009, 3.051, 4.112], [10.092, 6.399, 8.128], [9.555, 3.407, 9.523], [3.143, 9.652, 9.915], [9.712, 5.387, 3.036], [2.501, 4.399, 10.323]], "Ge": [[1.903, 1.333, 6.143], [0.608, 5.381, 1.085], [5.314, 4.14, 2.459]], "O": [[10.507, 4.114, 4.186], [2.139, 4.346, 8.601], [10.137, 10.64, 5.87], [10.397, 5.992, 1.61], [3.766, 4.842, 2.285], [7.851, 3.55, 5.259], [0.333, 8.851, 6.928], [2.456, 2.145, 2.277], [2.979, 9.1, 4.166], [1.542, 10.612, 2.618], [8.693, 9.227, 1.704], [5.862, 1.523, 5.301], [6.527, 10.45, 4.7], [6.669, 10.835, 1.314], [9.184, 9.45, 10.441], [3.663, 2.644, 4.52], [0.671, 6.577, 7.951], [10.561, 4.703, 8.615], [0.496, 3.623, 1.476], [1.012, 2.324, 5.026], [6.441, 4.527, 1.03], [6.52, 8.308, 0.504], [3.85, 0.235, 3.44], [4.507, 8.586, 10.147], [7.751, 8.299, 5.373], [0.752, 0.974, 0.771], [7.513, 2.115, 1.374], [6.159, 6.34, 10.256], [9.216, 7.055, 9.413], [5.319, 3.9, 6.198], [6.998, 8.569, 9.239], [3.683, 1.628, 6.816], [5.106, 2.408, 2.384], [11.148, 9.852, 0.84], [7.012, 5.925, 6.02], [8.65, 3.98, 2.54], [2.685, 7.714, 6.455], [2.092, 8.694, 8.89], [6.149, 3.621, 10.02], [5.125, 8.242, 5.336], [1.309, 1.434, 7.745], [9.087, 0.243, 0.567], [6.081, 4.818, 3.826], [10.749, 2.152, 9.485], [2.322, 2.838, 11.026], [6.436, 8.618, 3.007], [8.883, 3.89, 11.11], [7.908, 0.486, 6.526], [3.467, 6.583, 4.214], [9.51, 6.581, 6.554], [10.864, 10.965, 8.402], [1.19, 5.487, 10.796], [5.599, 1.751, 8.38], [6.977, 1.071, 10.418], [8.15, 2.788, 8.686], [8.784, 6.345, 4.05], [4.056, 4.951, 10.864], [5.401, 10.912, 7.009], [2.35, 10.215, 0.055], [10.181, 1.719, 6.906], [1.766, 4.66, 4.089], [1.701, 6.333, 2.129], [3.652, 11.12, 9.001], [9.332, 1.401, 4.39], [9.15, 9.119, 7.838], [2.028, 11.153, 5.3], [0.636, 4.469, 6.428]], "Si": [[5.95, 7.982, 10.341], [1.188, 10.732, 1.017], [6.47, 0.154, 5.913], [10.449, 9.873, 7.264], [4.691, 2.495, 5.755], [1.552, 8.018, 7.585], [5.615, 4.928, 10.74], [4.567, 0.569, 8.001], [0.81, 4.884, 7.966], [7.535, 0.693, 0.582], [6.788, 2.294, 9.349], [7.064, 9.261, 1.663], [2.677, 5.644, 3.193], [8.322, 6.79, 5.516], [8.611, 8.54, 9.261], [11.057, 1.251, 8.218], [0.657, 3.902, 4.93], [7.995, 3.613, 1.074], [3.56, 7.926, 5.096], [3.762, 1.81, 3.088], [6.6, 4.531, 5.36], [9.371, 0.761, 5.859], [1.484, 2.398, 0.987], [2.567, 10.602, 3.835], [9.589, 10.001, 0.577], [6.446, 8.846, 4.607]]}}, "run_times": ["melt and quench on the learned potential PET-MAD-S 1.6 (with VASP's single points, to correct its pressure), 6 runs (100 to 102 atoms): 4,518 to 6,684 s each on 4 vCPUs (AMD EPYC, Intel Xeon).", "r²SCAN+rVV10 relaxation in VASP, 6 runs (100 to 102 atoms): 471 to 1,527 s each on 16 vCPUs (AMD EPYC, Intel Xeon).", "r²SCAN response to a field in VASP, 4 runs (100 to 102 atoms): 878 to 2,119 s each on 16 vCPUs (AMD EPYC, Intel Xeon).", "r²SCAN+rVV10 force constants in VASP, 4 runs (100 to 102 atoms): 1,044 to 1,245 s each on 16 vCPUs (AMD EPYC, Intel Xeon).", "r²SCAN+rVV10 elastic constants in VASP, 6 runs (100 to 102 atoms): 1,814 to 2,762 s each on 16 vCPUs (AMD EPYC, Intel Xeon).", "HSE06 levels in VASP, 4 runs (100 to 102 atoms): 152 to 228 s each on 16 vCPUs (AMD EPYC, Intel Xeon).", "r²SCAN optical spectrum in VASP, 4 runs (100 to 102 atoms): 567 to 1,189 s each on 16 vCPUs (AMD EPYC, Intel Xeon).", "r²SCAN response to a field in VASP (again, by damped steps, as the Born charges had missed their sum rule), 3 runs (100 to 102 atoms): 1,461 to 2,928 s each on 16 vCPUs (AMD EPYC, Intel Xeon)."]}